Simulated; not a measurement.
{"material": "amorphous Ge₃₀As₆Te₆₄", "nominal_atomic_percent": {"As": 6.0, "Ge": 30.0, "Te": 64.0}, "how_its_cells_were_made": "A learned potential (a NEP) cooled 6 melts of about 100 atoms (starting temperature 1200 K) at 0.7 K/ps, under 0.3 GPa, and another, PET-MAD, annealed them. VASP, in r²SCAN+rVV10 without spin, then relaxed each glass's atoms and volume at 0 K. The melts were cooled under a load, which was chosen to bring six trial glasses near their measured densities. So fast a quench leaves more disorder than a real glass has, and the composition may really crystallise or unmix.", "cell": "Number 6 of 6. One cell's values scatter about the glass's.", "atoms_in_the_cell": {"As": 6, "Ge": 30, "Te": 64}, "structure": {"method": "A learned potential's quench, last relaxed in r²SCAN+rVV10 by our DFT code.", "cubic_cell_side_angstrom": 15.149, "positions_angstrom": {"As": [[7.34, 11.65, 14.77], [3.87, 2.46, 0.59], [12.75, 14.68, 10.45], [5.15, 9.19, 3.73], [0.22, 9.99, 10.43], [8.45, 0.02, 8.53]], "Ge": [[5.2, 10.1, 6.03], [5.17, 12.75, 2.59], [4.45, 10.2, 9.15], [1.48, 3.21, 0.34], [11.68, 7.65, 7.42], [9.95, 5.67, 3.82], [11.77, 6.62, 12.84], [0.53, 1.23, 1.44], [1.7, 2.1, 11.92], [14.38, 14.94, 8.59], [4.64, 6.4, 0.65], [4.71, 6.67, 6.67], [13.26, 1.36, 1.97], [11.99, 4.4, 1.04], [2.99, 13.74, 9.22], [1.34, 15.03, 12.93], [9.56, 5.06, 9.58], [8.96, 12.82, 11.43], [1.89, 11.33, 12.0], [11.18, 7.88, 3.68], [4.78, 3.33, 13.67], [15.14, 5.92, 8.48], [7.94, 4.98, 12.82], [12.61, 11.35, 2.85], [11.32, 0.5, 6.1], [13.55, 5.13, 5.01], [8.41, 6.69, 14.56], [12.18, 12.38, 9.51], [12.68, 3.43, 3.3], [12.96, 7.33, 10.69]], "Te": [[9.67, 11.94, 9.09], [2.18, 6.31, 9.86], [0.95, 4.65, 2.45], [7.43, 6.61, 3.92], [14.42, 13.59, 12.27], [0.34, 7.87, 11.92], [9.9, 8.39, 13.39], [13.32, 6.25, 14.95], [10.51, 2.58, 4.52], [2.09, 10.8, 14.58], [11.4, 5.19, 6.56], [8.76, 13.84, 14.74], [6.53, 1.92, 8.37], [1.69, 14.32, 0.3], [13.43, 4.7, 10.02], [0.71, 4.72, 6.26], [8.03, 0.12, 11.13], [11.29, 14.76, 2.15], [6.69, 8.08, 0.79], [0.45, 4.02, 13.19], [4.24, 2.24, 11.39], [13.77, 7.4, 3.7], [3.83, 9.51, 11.54], [0.6, 12.72, 8.1], [3.29, 7.34, 4.14], [5.04, 4.24, 2.07], [6.33, 2.68, 5.75], [3.26, 1.1, 8.37], [13.1, 11.89, 7.17], [12.13, 2.15, 14.87], [14.22, 8.33, 7.91], [7.12, 5.33, 6.37], [9.41, 4.98, 1.2], [2.53, 7.71, 1.4], [4.29, 15.07, 3.45], [12.95, 10.55, 11.27], [5.42, 12.68, 8.98], [14.61, 10.15, 14.95], [3.33, 11.02, 3.25], [7.45, 11.84, 3.39], [10.56, 9.34, 5.79], [14.85, 10.56, 4.05], [13.89, 1.07, 6.39], [2.35, 14.19, 5.25], [10.46, 4.37, 12.21], [6.34, 8.66, 8.05], [0.41, 13.27, 3.46], [10.84, 12.82, 13.27], [7.16, 11.11, 12.21], [11.09, 9.56, 1.73], [10.61, 1.45, 8.53], [4.44, 5.88, 13.28], [6.5, 12.38, 6.0], [7.28, 2.72, 13.86], [13.38, 12.56, 0.62], [3.78, 4.71, 8.12], [7.02, 5.62, 10.54], [11.46, 13.19, 4.4], [1.52, 2.15, 3.7], [3.39, 13.66, 11.91], [5.24, 13.2, 0.02], [2.8, 10.04, 7.13], [10.16, 7.73, 9.53], [0.72, 1.94, 9.4]]}}, "density": {"method": "The volume that VASP's r²SCAN+rVV10 gave after the learned potential's quench.", "known_error": "It was about 4% under the measured density in 32 chalcogenide glasses and films.", "g_per_cm3": 5.16}, "thermal_conductivity": {"method": "Calculated by the harmonic theory of Allen and Feldman, in r²SCAN+rVV10 without spin, by our plane-wave PAW DFT code. That relaxed the cell's atoms again at its volume, to 0.003 eV/Å, and found its force constants by perturbation theory, at 300 eV and Γ. They were interpolated to 4×4×4 wavevectors, with the long-ranged forces of the Born charges. A mode's diffusivity sums its couplings to the others by the heat flux, and we gave that sum's delta function a Gaussian's standard deviation of 0.29 meV, which is four spacings of the lower half of the modes. The modes have Bose–Einstein statistics, and the structure is frozen at every temperature. Anharmonicity, the long free paths of sound waves, any electrons' heat and a film's interfaces are left out.", "known_error": "It usually reads low, and it failed its check on changes. For about 35 chalcogenide glasses and films at room temperature, it gave a median of about 0.75 of the measured value, and 0.6 to 1.15 for eight in ten. Most bulk selenides read about 0.7, as did Ge₂Sb₂Te₅, the best-measured film, while one laboratory's films and two Te-rich glasses mostly read high. It followed the changes among bulk Ge–Ga–Se glasses, but among like tellurides it did worse than assuming none. Other temperatures are unchecked, and many such glasses soften or crystallise below 600 K.", "cautions": ["Some of these results are doubtful; see the notes after them."], "at_300_k_w_per_m_k": 0.124, "along_x_y_and_z_at_300_k_w_per_m_k": [0.115, 0.116, 0.14], "by_temperature_w_per_m_k": {"100 K": 0.117, "150 K": 0.121, "200 K": 0.122, "250 K": 0.123, "300 K": 0.124, "400 K": 0.124, "500 K": 0.124, "600 K": 0.124}, "notes_on_the_results": {"cautions": ["In this cell, some interpolated modes away from Γ are imaginary, and are left out."]}}, "dielectric_response": {"method": "Perturbation theory in r²SCAN+rVV10 by our DFT code, on one shifted k-point, with the ions' part from the harmonic modes at Γ. One soft mode can dominate that part in a cell.", "known_error": "These weren't checked against measurements, and defect levels in a quenched cell's gap can inflate them. In 99 chalcogenide cells the electronic constant was a median 6% above that of a method in VASP, and the static one 9%. In this cell, the program warned that the k-points may be too few for this response.", "electronic_dielectric_constant": 14.7, "static_dielectric_constant": 26.5, "mean_born_charges_e": {"As": 0.92, "Ge": 1.81, "Te": -0.93}}, "run_times": ["r²SCAN+rVV10 relaxation, perturbation theory with a field and Allen–Feldman sums in our DFT code (100 atoms): 3,001 s on 16 vCPUs (AMD EPYC)."]}